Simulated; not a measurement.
{"material": "amorphous SiO₂/largely crystalline HfO₂ with an oxide layer of 50% Al and 50% Ti, at 3.6×10¹⁴ cations/cm²", "family": "thinner and thicker dipole layers between amorphous silica and largely crystalline hafnia", "design": {"dopant": "Al", "codopant": "Ti", "share": 50, "cations": 4}, "added_cations_1e14_per_cm2": {"Al": 1.81, "Ti": 1.81}, "method": "Learned potentials made this structure. NEP89 quenched the two films, and PET-MAD relaxed them, and then, with every mass set to 25 u, melted the middle of the stack at 5000 K, held it at 3200 K for 4.5 ps, cooled it to 1400 K in 9 ps and then to 100 K, and relaxed it. r²SCAN at 500 eV (PAW, Γ point, dipole correction) then relaxed it for up to 12 steps, towards 0.12 eV/Å. Atoms tagged 0 stayed where the potentials put them, and those tagged 2 moved as one body. The undoped stacks' and crystalline oxides' values were calculated beforehand in the DFT code, with the same PAW files. A threshold shift is the vacuum step of a blank, which is the same stack with a layer of HfO₂, less this stack's. The blank's layer has as many cations as this one. What HSE06 adds to the blank is taken from a blank with eight. No cell was tested for whether bonds still join the silica to the hafnia.", "check_against_measurements": "At this dose the method failed its check. With La, Al and Y, mean shifts from the blank were 0.165 V off, where predicting no shift gives 0.166, though the three came out in the measured order. From the stack with no layer, which wasn't the check's zero, they were 0.05 V off. The measured values were interpolated or scaled from other doses, and the other elements and quantities are unchecked at this one. Measured with Al alone, in other stacks: +40 mV for each 10¹⁴/cm² (Suarez-Segovia et al., IEEE Electron Device Letters), and +0.12 V for 0.56 nm of its oxide (Zheng et al., IEEE Transactions on Electron Devices, 2022). Measured with Ti alone, in other stacks: about +0.25 V for 1 nm of its oxide (Maeng et al., Applied Physics Letters 96, 082905, 2010).", "limits": "There is no silicon channel, gate metal or fixed charge, and the layer was put at the interface by hand. The potentials have no explicit long-range electrostatics. PET-MAD's energies favour large dipoles more than r²SCAN's do, so it probably exaggerates differences between layers. The slab's free faces can set its gap. The melt's height is fixed by an assumed volume for each oxide, which the added thickness mostly repeats.", "note": "This is one small glass. Its step scatters from glass to glass by 0.6 to 1.2 V, depending on the layer, so only the mean of many is a prediction. A state's shares are as the DFT code divides it among the atoms, and another division would give other shares.", "zero_of_the_shifts": "The blank only adds HfO₂ to HfO₂, which should shift nothing, yet its vacuum step lies 0.21 ± 0.05 V from that of the stack with no layer, for an unknown cause. So the zero of these shifts is unsure by about that much, and those from the blank were mostly more negative than the measured ones.", "threshold_shift_of_all_cells_V": {"mean": 0.027, "standard_error": 0.071, "cells": 127, "mean_from_the_stack_with_no_layer": 0.244}, "r2SCAN": {"vacuum_step_hafnia_less_silica_eV": -0.916, "slab_gap_eV": 3.603, "highest_filled_state_shares": {"O": 0.95, "Si": 0.0, "Hf": 0.05, "Al": 0.0, "Ti": 0.0}, "lowest_empty_state_shares": {"O": 0.22, "Si": 0.0, "Hf": 0.07, "Al": 0.02, "Ti": 0.68}, "threshold_shift_V": -0.697, "largest_force_left_eV_per_angstrom": 0.102, "dopants": {"Al": {"effective_coordination_number": 3.7, "oxygen_bond_angstrom": 1.775, "share_of_its_oxygens_on_Si": 0.43, "share_of_its_oxygens_on_Hf": 0.29}, "Ti": {"effective_coordination_number": 3.92, "oxygen_bond_angstrom": 1.834, "share_of_its_oxygens_on_Si": 0.22, "share_of_its_oxygens_on_Hf": 0.78}}, "Si_O_Si_bridges": 44, "oxygens_on_one_Si": 8, "O_O_bonds": 0}, "structure_from_the_learned_potentials": {"cell_angstrom": [10.5, 10.5, 28.0], "elements": "O O O O O O Si O O O O Si O Si O O O O O O Si Si O O O Si O O Si Si O O Si O O O Si Si O O O Si O Si O Si O O O O O Si Si Si O O Si Si O Si O Si O Si O O O Si O O O Si O Hf Hf O O Hf O Hf Hf O O Hf O O Hf O O O O O Hf Hf Hf O O O O O O Hf O Hf O O O Hf O Hf O Hf Hf Hf O O Hf O O O O O O Hf O O O O O O O O Hf O O O Hf Hf O O Hf Hf O O O O O Al Ti O O Al Ti O O", "tags": "01110010100100101010101110010100001011001011010001100111001001001101110112221122112222222111111122212222122211122111112121111222112112212122211111111111111", "positions_angstrom": [[5.513, 0.102, 5.705], [9.752, 0.915, 10.198], [10.433, 6.728, 12.046], [6.211, 6.993, 10.452], [1.048, 9.253, 6.469], [4.401, 6.578, 8.594], [4.312, 3.449, 9.835], [0.268, 1.223, 5.664], [8.639, 8.776, 10.931], [9.171, 1.807, 7.65], [7.974, 6.078, 5.536], [4.069, 5.276, 12.439], [6.774, 4.021, 6.514], [9.333, 6.546, 8.278], [0.158, 0.428, 12.694], [2.059, 8.61, 8.782], [9.332, 8.548, 13.748], [5.366, 3.629, 8.596], [9.249, 6.514, 9.871], [2.837, 3.448, 9.156], [5.126, 7.684, 9.484], [8.251, 4.642, 6.315], [4.394, 4.655, 10.975], [4.312, 4.346, 13.721], [2.545, 5.873, 12.517], [6.03, 10.327, 8.719], [4.247, 4.987, 6.551], [6.558, 10.48, 10.228], [10.263, 1.562, 8.803], [2.604, 9.018, 10.265], [8.074, 7.434, 7.723], [4.642, 2.486, 6.297], [9.298, 1.867, 6.03], [9.106, 3.44, 5.593], [5.603, 9.596, 19.017], [2.879, 0.58, 6.204], [7.435, 9.797, 11.425], [1.416, 6.42, 11.468], [4.71, 0.629, 8.179], [7.489, 8.835, 5.609], [3.397, 1.445, 13.113], [4.408, 0.924, 6.589], [1.777, 7.97, 11.171], [3.031, 1.482, 11.542], [7.22, 0.104, 7.666], [6.377, 7.256, 12.042], [5.75, 8.758, 8.482], [9.016, 5.047, 7.704], [2.831, 7.26, 6.648], [1.831, 2.611, 11.329], [2.568, 0.038, 10.846], [1.318, 0.357, 6.585], [1.547, 7.996, 7.375], [1.504, 3.607, 10.06], [5.198, 6.454, 12.822], [1.314, 5.204, 10.396], [7.268, 7.373, 6.29], [4.265, 6.544, 6.972], [7.906, 6.692, 12.325], [5.257, 3.793, 6.983], [1.049, 0.831, 8.121], [9.327, 8.139, 17.193], [5.643, 7.14, 6.329], [7.098, 10.354, 6.054], [4.341, 2.061, 10.699], [4.131, 8.512, 10.44], [0.276, 7.023, 7.658], [9.549, 1.2, 11.817], [0.218, 9.026, 17.246], [0.244, 3.07, 9.242], [8.124, 0.929, 5.392], [9.091, 7.253, 11.295], [3.738, 8.81, 16.618], [0.412, 1.809, 22.177], [0.413, 7.064, 22.175], [5.665, 2.962, 22.599], [5.362, 1.527, 18.468], [5.868, 5.102, 14.985], [9.166, 8.214, 22.6], [9.163, 9.649, 21.072], [0.392, 0.208, 18.491], [9.15, 4.513, 18.883], [2.157, 8.212, 22.602], [7.412, 7.065, 22.18], [7.412, 0.56, 20.591], [3.912, 0.56, 20.589], [2.162, 4.398, 21.079], [5.663, 8.213, 22.608], [9.163, 5.771, 22.549], [5.769, 4.627, 18.962], [6.426, 8.856, 12.325], [1.92, 3.612, 14.75], [5.842, 8.121, 16.43], [3.884, 5.752, 18.187], [5.749, 3.145, 17.477], [4.702, 6.35, 16.12], [7.416, 3.286, 20.784], [3.912, 5.811, 20.594], [0.416, 5.802, 20.596], [7.67, 2.042, 17.614], [0.414, 3.277, 20.786], [3.912, 7.062, 22.18], [5.66, 0.522, 22.546], [2.161, 9.647, 21.07], [8.097, 0.526, 12.206], [0.412, 8.526, 20.777], [2.165, 5.769, 22.55], [5.664, 4.402, 21.074], [2.076, 6.953, 17.801], [4.067, 0.087, 17.828], [0.071, 1.878, 17.609], [5.662, 9.65, 21.076], [9.166, 4.4, 21.078], [7.458, 5.855, 18.524], [5.944, 7.094, 18.147], [0.248, 4.726, 16.866], [3.558, 2.511, 14.819], [5.505, 3.084, 15.469], [2.16, 2.959, 22.607], [7.237, 4.687, 16.806], [3.913, 3.285, 20.789], [9.238, 7.104, 18.486], [7.184, 4.382, 13.622], [0.917, 5.218, 15.084], [2.173, 4.74, 19.019], [9.161, 0.519, 22.544], [3.913, 8.533, 20.791], [0.412, 0.553, 20.592], [7.878, 8.864, 17.034], [9.208, 2.98, 15.173], [7.411, 5.812, 20.596], [3.96, 4.099, 17.237], [7.132, 0.129, 18.252], [9.163, 2.961, 22.604], [5.661, 5.771, 22.548], [9.058, 10.067, 18.97], [7.413, 1.816, 22.173], [0.58, 5.815, 18.526], [7.412, 8.534, 20.789], [2.161, 0.517, 22.542], [3.911, 1.812, 22.175], [9.224, 3.214, 17.153], [2.265, 10.082, 18.788], [9.611, 7.103, 15.986], [6.99, 7.002, 15.002], [5.852, 10.178, 16.625], [3.418, 1.314, 16.382], [0.143, 9.621, 13.801], [8.825, 3.782, 13.636], [9.668, 5.435, 14.058], [9.41, 2.772, 12.195], [8.732, 7.063, 14.437], [1.999, 8.314, 16.201], [1.418, 9.496, 14.938], [1.959, 6.863, 15.142]]}, "structure_after_r2SCAN": {"cell_angstrom": [10.5, 10.5, 28.0], "elements": "O O O O O O Si O O O O Si O Si O O O O O O Si Si O O O Si O O Si Si O O Si O O O Si Si O O O Si O Si O Si O O O O O Si Si Si O O Si Si O Si O Si O Si O O O Si O O O Si O Hf Hf O O Hf O Hf Hf O O Hf O O Hf O O O O O Hf Hf Hf O O O O O O Hf O Hf O O O Hf O Hf O Hf Hf Hf O O Hf O O O O O O Hf O O O O O O O O Hf O O O Hf Hf O O Hf Hf O O O O O Al Ti O O Al Ti O O", "tags": "01110010100100101010101110010100001011001011010001100111001001001101110112221122112222222111111122212222122211122111112121111222112112212122211111111111111", "positions_angstrom": [[5.513, 0.102, 5.705], [9.778, 0.765, 10.131], [10.429, 6.726, 12.057], [6.214, 6.959, 10.426], [1.048, 9.253, 6.469], [4.401, 6.578, 8.594], [4.312, 3.41, 9.831], [0.268, 1.223, 5.664], [8.59, 8.704, 10.942], [9.171, 1.807, 7.65], [7.974, 6.078, 5.536], [4.034, 5.168, 12.442], [6.774, 4.021, 6.514], [9.333, 6.546, 8.278], [0.129, 0.091, 12.634], [2.059, 8.61, 8.782], [9.201, 8.307, 13.798], [5.366, 3.629, 8.596], [9.257, 6.484, 9.869], [2.837, 3.448, 9.156], [5.129, 7.68, 9.481], [8.251, 4.642, 6.315], [4.393, 4.597, 10.967], [4.227, 4.163, 13.676], [2.527, 5.793, 12.493], [6.03, 10.327, 8.719], [4.247, 4.987, 6.551], [6.536, 10.438, 10.242], [10.263, 1.562, 8.803], [2.602, 8.981, 10.267], [8.074, 7.434, 7.723], [4.642, 2.486, 6.297], [9.298, 1.867, 6.03], [9.106, 3.44, 5.593], [5.535, 8.949, 18.8], [2.879, 0.58, 6.204], [7.38, 9.717, 11.441], [1.408, 6.374, 11.47], [4.71, 0.629, 8.179], [7.489, 8.835, 5.609], [3.381, 1.274, 13.073], [4.408, 0.924, 6.589], [1.788, 7.911, 11.154], [3.043, 1.416, 11.513], [7.22, 0.104, 7.666], [6.328, 7.163, 12.027], [5.75, 8.758, 8.482], [9.016, 5.047, 7.704], [2.831, 7.26, 6.648], [1.862, 2.57, 11.327], [2.546, 0.008, 10.789], [1.318, 0.357, 6.585], [1.547, 7.996, 7.375], [1.51, 3.571, 10.076], [5.142, 6.364, 12.771], [1.27, 5.159, 10.402], [7.268, 7.373, 6.29], [4.265, 6.544, 6.972], [7.867, 6.581, 12.302], [5.257, 3.793, 6.983], [1.049, 0.831, 8.121], [9.246, 7.526, 17.027], [5.643, 7.14, 6.329], [7.098, 10.354, 6.054], [4.345, 2.007, 10.669], [4.133, 8.491, 10.445], [0.276, 7.023, 7.658], [9.59, 0.961, 11.76], [0.14, 8.399, 17.114], [0.228, 3.045, 9.282], [8.124, 0.929, 5.392], [9.069, 7.194, 11.299], [3.683, 8.282, 16.531], [0.32, 1.105, 21.983], [0.32, 6.36, 21.981], [5.573, 2.258, 22.404], [5.349, 0.951, 18.394], [5.86, 4.629, 14.9], [9.074, 7.51, 22.406], [9.071, 8.945, 20.877], [0.298, -0.388, 18.305], [9.064, 3.831, 18.713], [2.065, 7.508, 22.407], [7.32, 6.362, 21.986], [7.32, -0.144, 20.396], [3.819, -0.144, 20.394], [2.07, 3.694, 20.884], [5.571, 7.51, 22.413], [9.071, 5.068, 22.354], [5.639, 3.946, 18.735], [6.385, 8.762, 12.334], [1.795, 3.279, 14.632], [5.775, 7.608, 16.402], [3.808, 5.07, 17.986], [5.697, 2.484, 17.246], [4.656, 5.816, 16.089], [7.324, 2.582, 20.589], [3.82, 5.107, 20.399], [0.323, 5.099, 20.401], [7.593, 1.432, 17.346], [0.322, 2.573, 20.592], [3.82, 6.358, 21.985], [5.567, -0.182, 22.351], [2.069, 8.943, 20.876], [8.093, 0.426, 12.203], [0.32, 7.823, 20.583], [2.073, 5.066, 22.355], [5.572, 3.699, 20.88], [2.041, 6.343, 17.702], [4.006, -0.446, 17.721], [-0.016, 1.265, 17.38], [5.57, 8.946, 20.882], [9.074, 3.696, 20.883], [7.395, 5.206, 18.36], [5.962, 6.491, 18.065], [0.114, 4.189, 16.699], [3.469, 2.221, 14.85], [5.501, 2.579, 15.222], [2.068, 2.255, 22.412], [7.176, 4.085, 16.639], [3.821, 2.581, 20.595], [9.159, 6.451, 18.281], [7.056, 4.065, 13.372], [0.712, 4.822, 14.939], [2.093, 4.043, 18.799], [9.069, -0.185, 22.35], [3.821, 7.83, 20.596], [0.32, -0.151, 20.398], [7.818, 8.294, 16.888], [9.103, 2.608, 14.957], [7.319, 5.108, 20.402], [3.868, 3.478, 16.894], [7.079, -0.442, 18.101], [9.071, 2.258, 22.409], [5.568, 5.068, 22.354], [8.989, 9.441, 18.798], [7.321, 1.112, 21.979], [0.542, 5.199, 18.363], [7.319, 7.83, 20.595], [2.069, -0.187, 22.348], [3.819, 1.108, 21.98], [9.158, 2.627, 16.948], [2.164, 9.472, 18.575], [9.533, 6.539, 15.777], [6.917, 6.546, 14.922], [5.789, 9.672, 16.482], [3.429, 0.852, 16.3], [0.074, 9.3, 13.772], [8.703, 3.448, 13.436], [9.552, 5.076, 13.77], [9.53, 2.546, 12.07], [8.613, 6.706, 14.248], [1.935, 7.823, 16.123], [1.366, 9.044, 14.877], [1.854, 6.392, 15.067]]}, "run_times": ["melt and quench of 2 cells with the learned potential PET-MAD, 64 runs (155 atoms): 1,878 to 4,129 s each on 4 vCPUs (AMD EPYC, Intel Xeon).", "r²SCAN relaxation, 128 runs (155 atoms): 105 to 705 s each on 16 vCPUs (AMD EPYC, Intel Xeon).", "HSE06 single point, 4 runs (155 atoms): 358 to 824 s each on 16 vCPUs (AMD EPYC, Intel Xeon)."]}